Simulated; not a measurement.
{"formula": "AlSbO3", "space_group": "P2_12_12_1", "property": "orbital make-up of the electronic states", "method": {"name": "r²SCAN+rVV10, with Löwdin's projections of the states", "program": "our DFT code", "known_error": "In our tests on 61 crystals, our DFT code and VASP agreed within 0.05 eV on a centre and 1 point on a share nine times in ten, but another choice of orbitals often changes a share by 10 to 60% of itself, and typically moves a centre by 0.1 eV, or by 0.3 for an early metal's d and 0.7 for a metal's p."}, "notes": ["Our DFT code projects the states on free atoms' orbitals, made orthogonal by Löwdin's method, and our own script averages over energy, so counts and shares are approximate.", "A shell's centre is the mean energy of the middle 80% of its filled states, over all its element's atoms, and its marks are the means around their 10% and 90% points. Its count includes its share of the bonds, so a formally empty shell has one too.", "What a shell has below the lowest energy that is counted, as in the 2s bands of N, O and F, is left out, so its count can be short.", "Energies are from the valence-band top, and states are counted down to −12 eV, or −17 for Sb 5s. A shell may have gaps between its marks, so its centre is a mean and needn't be a level. Weight in a distant band can pull a mark far out, and the centre too.", "The shares of the highest filled and the lowest empty state are means over any states that are degenerate with them. Those within 0.3 eV can differ, since a flatter band nearby can outweigh that state.", "The rest of the states lies in shells that aren't named, such as most elements' outer s, or in no orbital, as between the atoms.", "These states are calculated without spin–orbit coupling, which would split Sb 5p.", "The remaining notes are on the crystal's structure and ground state.", "The gap in r²SCAN+rVV10 is typically 20 to 30% too narrow, by our tests."], "caution": "The crystal's structure or ground state is in some doubt; see the notes after the results.", "structure": {"cell": {"a": 5.025, "b": 5.39, "c": 11.163}, "sites": [["Al", "4a", 0.2439, 0.0819, 0.4885], ["Sb", "4a", 0.2455, 0.4346, 0.191], ["O", "4a", 0.0943, 0.651, 0.0495], ["O", "4a", 0.1058, 0.9607, 0.8482], ["O", "4a", 0.234, 0.1518, 0.0906]], "relaxed_in": "r²SCAN+rVV10", "starting_structure": "a calculated one from the Alexandria database"}, "values": {"filled_shells": {"Al 3p": {"electrons_per_atom": 0.7, "centre_eV": -3.47, "lower_mark_eV": -5.9, "upper_mark_eV": -1.1}, "Sb 5s": {"electrons_per_atom": 1.5, "centre_eV": -5.31, "lower_mark_eV": -8.1, "upper_mark_eV": -0.2}, "Sb 5p": {"electrons_per_atom": 1.5, "centre_eV": -2.94, "lower_mark_eV": -5.0, "upper_mark_eV": -0.2}, "O 2p": {"electrons_per_atom": 5.1, "centre_eV": -2.56, "lower_mark_eV": -5.8, "upper_mark_eV": -0.6}}, "shares_within_0.3_eV_of_the_valence_band_top_percent": {"O 2p": 64, "Sb 5s": 18, "Sb 5p": 14, "Al 3p": 2, "the rest": 2}, "shares_within_0.3_eV_of_the_conduction_band_bottom_percent": {"Sb 5p": 61, "O 2p": 16, "Al 3p": 4, "Sb 5s": 1, "the rest": 18}, "shares_of_the_highest_filled_state_percent": {"O 2p": 65, "Sb 5s": 17, "Sb 5p": 14, "Al 3p": 2, "the rest": 2}, "shares_of_the_lowest_empty_state_percent": {"Sb 5p": 60, "O 2p": 17, "Al 3p": 4, "Sb 5s": 1, "the rest": 18}}, "ground_state": {"method": "r²SCAN+rVV10", "program": "our DFT code", "energy_above_hull_meV_per_atom": 117, "magnetic_order": "none"}, "notes_on_the_results": {"notes": ["The remaining notes are on the crystal's structure and ground state.", "Another structure of this formula, one from Alexandria in space group R-3, lies 116 meV per atom below the crystal."]}, "run_times": {"this_property": ["Our DFT code, r²SCAN+rVV10 single point with density of states (20 atoms, 75 k-points, 605-point k-mesh for the density of states): 75 s on 16 vCPUs (Intel Xeon)."]}}